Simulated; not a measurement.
{"formula": "Sr2MgReO6", "space_group": "I4/m", "property": "orbital make-up of the electronic states", "method": {"name": "r²SCAN, with Löwdin's projections of the states", "program": "our DFT code", "known_error": "In our tests on 61 crystals, our DFT code and VASP agreed within 0.05 eV on a centre and 1 point on a share nine times in ten, but another choice of orbitals often changes a share by 10 to 60% of itself, and typically moves a centre by 0.1 eV, or by 0.3 for an early metal's d and 0.7 for a metal's p."}, "notes": ["Our DFT code projects the states on free atoms' orbitals, made orthogonal by Löwdin's method, and our own script averages over energy, so counts and shares are approximate.", "A shell's centre is the mean energy of the middle 80% of its filled states, over all its element's atoms, and its marks are the means around their 10% and 90% points. Its count includes its share of the bonds, so a formally empty shell has one too.", "What a shell has below the lowest energy that is counted, as in the 2s bands of N, O and F, is left out, so its count can be short.", "Energies are from the Fermi level, and states are counted down to −12 eV. A shell may have gaps between its marks, so its centre is a mean and needn't be a level. Weight in a distant band can pull a mark far out, and the centre too.", "Densities of states are of both spins, and are converged to about 5%, except beside narrow peaks and in dips. Those at the Fermi level are averaged over about 0.1 eV, so beside a steep edge they take in its tail.", "The rest of the states lies in shells that aren't named, such as most elements' outer s, or in no orbital, as between the atoms. Most metals' empty p shells aren't projected on, so their neighbours' counts and shares take in part of that weight.", "The empty d shell of Sr is projected on for the shares, and not for the counts.", "The d shell of Sr is wide enough to take in part of the neighbours' states, so its weight at the Fermi level can be too high.", "These states are calculated without spin–orbit coupling, which would split Re 5d.", "The remaining notes are on the crystal's structure and ground state.", "Without a U, r²SCAN can turn an insulating oxide or halide with moments into a metal.", "The magnetic orders were compared without spin–orbit coupling, which is strong on Re, and can change which is lowest.", "r²SCAN can give a metal moments that are too large, or that the real one lacks, and can choose the wrong order."], "caution": "The crystal's structure or ground state is in some doubt; see the notes after the results.", "structure": {"cell": {"a": 5.555, "c": 7.934}, "sites": [["Sr", "4d", 0, 0.5, 0.25], ["Mg", "2a", 0, 0, 0], ["Re", "2b", 0, 0, 0.5], ["O", "4e", 0, 0, 0.2583], ["O", "8h", 0.2299, 0.2874, 0]], "relaxed_in": "r²SCAN", "starting_structure": "a calculated one from the Materials Project"}, "values": {"filled_shells": {"Re 5d": {"electrons_per_atom": 4.1, "centre_eV": -6.5, "lower_mark_eV": -7.7, "upper_mark_eV": -1.2}, "O 2p": {"electrons_per_atom": 5.1, "centre_eV": -4.66, "lower_mark_eV": -7.3, "upper_mark_eV": -3.0}}, "states_at_the_fermi_level_per_eV_per_atom": 0.36, "mean_states_per_eV_per_atom_in_ranges_from_the_fermi_level": {"−1.5 to 0 eV": 0.067, "−0.3 to 0 eV": 0.27, "0 to 0.3 eV": 0.37, "0 to 1.5 eV": 0.33}, "shares_at_the_fermi_level_percent": {"Re 5d": 56, "O 2p": 36, "Sr 4d": 4, "the rest": 4}, "states_at_the_fermi_level_per_eV_per_atom_of_its_element": {"Sr 4d": 0.08, "Re 5d": 2.01, "O 2p": 0.21}}, "ground_state": {"method": "r²SCAN", "program": "our DFT code", "energy_above_hull_meV_per_atom": 0, "magnetic_order": "ferromagnetic"}, "notes_on_the_results": {"notes": ["Within 1.5 eV of the Fermi level the density of states, per eV and atom and averaged over about 0.1 eV, is highest (0.42) at +0.55 eV. It stays above half of that from −0.23 to +1.33 eV. Unaveraged, it is under 0.002, as in a gap or a very light band, from about −2.47 to −0.57 eV.", "The remaining notes are on the crystal's structure and ground state.", "The Re ions lie on a symmetry axis and, by a rough count from the net moment, may have their d level partly filled. Uniform strains that split it led to no clearly lower state, but no run started from a Jahn–Teller distortion that alternates from ion to ion. So r²SCAN could have missed a gap that needs such a distortion, or an order of the orbitals or charges."]}, "run_times": {"this_property": ["Our DFT code, r²SCAN single point with density of states, 2 runs (10 atoms, 9×9×9 k-mesh, 17×17×17 k-mesh for the density of states, spin-polarised): 44 to 49 s each on 16 vCPUs (AMD EPYC).", "Of these, the runs added for the analysis of the shells (methods run: r²SCAN) used 12 vCPU-minutes.", "Of these, the runs added for the analysis of the Fermi level (methods run: r²SCAN) used 13 vCPU-minutes.", "A calculation may also rest on runs that weren't added for it."]}}